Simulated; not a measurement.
{"formula": "Pd6PtZn", "space_group": "P4/mmm", "property": "electric field gradients and quadrupole couplings", "method": {"name": "r²SCAN", "program": "our DFT code", "known_error": "These runs use our DFT code's usual PAW data, as the ground state did."}, "notes": ["The gradients are for atoms at rest. Vzz is the tensor's principal value of largest size. A coupling is the size of eQVzz/h, for the isotope's tabulated quadrupole moment Q (Stone, IAEA, INDC(NDS)-0833, 2021). A site's number counts its element's sites in the structure's order.", "Spin–orbit coupling is left out, which can move the gradients at and beside Pt. In our tests it moved some heavy elements' by next to nothing, and Bi's in Bi₂Se₃ by over half.", "We haven't compared a gradient at Pt with measurement, so the known error doesn't cover it.", "The gradients are those of the magnetic state, whose order, uneven filling of the orbitals or slight distortion can give a site a gradient or an asymmetry that the structure's symmetry forbids. Where it makes a site's atoms differ, the largest is given. An NQR line leaves out the hyperfine field of that order, which would split it."], "caution": "Some of these results are doubtful; see the notes after them.", "structure": {"cell": {"a": 5.496, "c": 3.913}, "sites": [["Pd", "2e", 0, 0.5, 0.5], ["Pd", "4j", 0.2525, 0.2525, 0], ["Pt", "1b", 0, 0, 0.5], ["Zn", "1d", 0.5, 0.5, 0.5]], "relaxed_in": "r²SCAN", "starting_structure": "a calculated one from the Alexandria database"}, "values": {"sites": {"Pd1": {"Vzz_1e21_V_per_m2": -0.5, "asymmetry": 0.0, "isotope": "105Pd", "quadrupole_coupling_size_MHz": 7.92, "highest_NQR_line_MHz": 2.38}, "Pd2": {"Vzz_1e21_V_per_m2": -0.28, "asymmetry": 0.45, "isotope": "105Pd", "quadrupole_coupling_size_MHz": 4.5, "highest_NQR_line_MHz": 1.3}, "Pt": {"Vzz_1e21_V_per_m2": 3.4, "asymmetry": 0.0, "Vzz_axis": "along c"}, "Zn": {"Vzz_1e21_V_per_m2": -0.77, "asymmetry": 0.0, "isotope": "67Zn", "quadrupole_coupling_size_MHz": 2.27, "highest_NQR_line_MHz": 0.68}}}, "ground_state": {"method": "r²SCAN", "program": "our DFT code", "energy_above_hull_meV_per_atom": 22, "magnetic_order": "ferromagnetic", "kind_of_order_is_decided_in_this_method": false}, "notes_on_the_results": {"notes": ["At Pt, a coarser mesh of k-points changes the gradient by 7%.", "By Löwdin's projections in our DFT code, Pt's d orbitals hold 9.03 electrons, and dxy + dx²−y² − (dxz + dyz)/2 − dz² is +0.02, with z along the axis of Vzz. These counts move charge from anions to cations, so they compare only between sites with like neighbours, and to about 0.03 electron. A positive imbalance makes Vzz more positive, but uneven p orbitals, which aren't counted, often outweigh it.", "The gradient at Pd1, Pd2 and Pt is what is left of large parts that cancel. In our repeats of gradients over 0.3 × 10²¹ V/m² that passed our other checks, our DFT code's and VASP's sizes differed by over a quarter at 3 of 36 sites of Pd.", "At Pd1, Pd2 and Zn, a coarser mesh of k-points may change the gradient by up to a quarter, or by 0.04 × 10²¹ V/m² where it is small.", "The remaining notes are on the crystal's structure and ground state.", "The crystal lies 22 meV per atom above another structure of this formula, one built by analogy with a form of Pd₆PtCu, in space group Fm-3m.", "The magnetic order is undecided, since the lowest states are too close to rank with confidence. DFT often gives a metal weak moments that the real one lacks, so this one's may not be real.", "The moments vanish in a run with spin–orbit coupling, so the magnetic order that is given may exist only without it."]}, "run_times": {"this_property": ["Our DFT code, r²SCAN single point with electric field gradients (8 atoms, 3,328 k-points, spin-polarised): 86 s on 16 vCPUs (Intel Xeon).", "Our DFT code, r²SCAN single point with electric field gradients on a coarser k-mesh as a check (8 atoms, 1,568 k-points, spin-polarised): 88 s on 4 vCPUs (Intel Xeon).", "Our DFT code, r²SCAN single point (8 atoms, 784 k-points, spin-polarised): 2.2 min on 4 vCPUs (Intel Xeon).", "Together these used 37 vCPU-minutes."]}}